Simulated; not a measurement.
{"formula": "Na3SbS4", "space_group": "I-43m", "property": "Raman spectrum", "method": {"name": "harmonic modes at Γ, from force constants, Born charges and Raman tensors by perturbation theory in r²SCAN, with Placzek's formula for a powder's areas at 532 nm and 300 K, off resonance", "program": "The DFT code, with our own scripts for the modes, their symmetries and their areas", "known_error": "In our tests on 40 insulators, half of 110 measured Raman lines were met within 1.4%, and nine in ten within 7%; the line of largest area was the one that is measured strongest in 8 of 10 crystals (whose spectra we took from memory), and no efficiency was set against a measured one."}, "notes": ["Strongest means of largest area. Widths aren't calculated, and a narrow line may stand taller.", "Only a few kinds of bond are examined in naming a mode's motion, so it may also stretch others.", "Stability away from Γ wasn't calculated.", "The values leave out spin–orbit coupling.", "The remaining notes are on the crystal's structure and ground state.", "The gap in r²SCAN is typically 20 to 30% too narrow, by our tests."], "caution": "Some of these results are doubtful; see the notes after them.", "values": {"lines_allowed_by_symmetry": 6, "strongest_line_cm-1": 360, "strongest_line_percent_of_area": 62, "strongest_line_efficiency_1e-9_per_cm_per_sr": 2400, "total_efficiency_1e-9_per_cm_per_sr": 3900, "lines": [{"frequency_cm-1": 54, "symmetry": "T2", "area_percent_of_strongest": 2, "kinetic_energy_and_motion": "Na 85%"}, {"frequency_cm-1": 158, "symmetry": "T2", "area_percent_of_strongest": 11, "kinetic_energy_and_motion": "Na 67%, Sb 18%"}, {"frequency_cm-1": 166, "symmetry": "E", "area_percent_of_strongest": 4, "kinetic_energy_and_motion": "S 100%; bends SbS₄ groups"}, {"frequency_cm-1": 184, "symmetry": "T2", "area_percent_of_strongest": 22, "kinetic_energy_and_motion": "S 64%, Na 26%; bends SbS₄ groups"}, {"frequency_cm-1": 360, "symmetry": "A1", "area_percent_of_strongest": 100, "kinetic_energy_and_motion": "S 100%; stretches Sb–S symmetrically"}, {"frequency_cm-1": 377, "symmetry": "T2", "area_percent_of_strongest": 23, "kinetic_energy_and_motion": "S 78%, Sb 22%; stretches Sb–S antisymmetrically"}], "optical_modes_by_where_symmetry_allows_them": {"Raman": "A1 + E", "Raman and infrared": "4T2", "neither Raman nor infrared": "2T1"}, "mean_electronic_permittivity": 4.36}, "structure": {"cell": {"a": 7.177}, "sites": [["Na", "6b", 0, 0.5, 0.5], ["Sb", "2a", 0, 0, 0], ["S", "8c", 0.1887, 0.1887, 0.1887]], "relaxed_in": "r²SCAN", "starting_structure": "a calculated one from the Materials Project"}, "ground_state": {"method": "r²SCAN", "program": "dft", "energy_above_hull_meV_per_atom": 5, "magnetic_order": "none"}, "notes_on_the_results": {"notes": ["In the vibration at 360 cm⁻¹, with the largest move of an atom taken as 0.1 Å, the first-order changes of length include +0.10 Å for Sb–S (2.35 Å long) and −0.05 to +0.01 Å for Na–S (2.94 to 3.44 Å long, and changing most at 3.44).", "With a least direct gap of only 2.43 eV in r²SCAN, the Raman strengths are rough, and in our test a gap of 1.2 eV gave ZnO the wrong strongest line. They grow fast as a gap narrows, so any error in the gap shows in them, and a laser of 2.33 eV that is near the real gap, or above it, gives other strengths, by resonance.", "Polar modes are given at their transverse frequencies, with only the Raman area that is scattered within about 15 cm⁻¹ of those. Their longitudinal and oblique waves scatter at other frequencies, up to 398 cm⁻¹, and are left out of the lines, the total and the shares.", "The remaining notes are on the crystal's structure and ground state.", "The crystal lies 5 meV per atom above another structure of this formula, a measured one (COD 4518779) in space group P-42_1c."]}, "run_times": {"this_property": ["r²SCAN DFPT Γ-point phonons, permittivity and Born charges with their ground state (8 atoms, 5×5×5 k-mesh, further k-points of its own for the field's response): 15 s on 16 vCPUs (AMD EPYC).", "r²SCAN DFPT Raman tensors and χ⁽²⁾ with their ground state (8 atoms, 4×4×4 k-mesh, further k-points of its own for the field's response): 20 s on 16 vCPUs (AMD EPYC).", "Together these used 9.3 vCPU-minutes."]}}